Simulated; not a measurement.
{"formula": "Y3Cu2Ge4", "space_group": "C2/m", "property": "optical response and colour of a metal", "method": {"name": "r²SCAN", "program": "dft", "known_error": "In our tests on 21 metals, its reflectance near 633 nm missed the measured one by 4 percentage points in the median, but by 19 to 28 in copper, TiN and AuAl₂, and in an earlier test by 38 in VN."}, "notes": ["The spectrum is that of independent particles, without local fields or spin–orbit coupling. The free electrons' damping isn't calculated, but taken as 0.1 eV. The transitions between bands are smeared by 0.1 eV, and their lifetimes, which would smooth peaks and dips, are left out.", "A reflectance is a flat surface's at normal incidence, and the colour is that of its mirror reflection in daylight. They and ε are means over polarisations. The film is free-standing and has that mean ε, and the sunlight is AM1.5G. The sphere is far smaller than the wavelength, and a value for a range is a mean over photon energy. The dip is the lowest clear local minimum from 390 to 750 nm, and its place is only rough.", "r²SCAN puts the filled d bands of Cu too high, so any transitions from them begin too low, in a true metal by some tenths of an eV.", "The lowest plasmon is taken as the first energy at which ε₁ rises through zero with an ε₂ under 2, or under 5 if that zero is sharp. The strongest peak of energy loss can lie far higher. Over 8 eV ε₁ often grazes zero, so the plasmon can be many eV wide, and another zero could have counted. Its energy hasn't been tested against measurement."], "structure": {"cell": {"a": 10.743, "b": 4.151, "c": 8.118, "beta": 101.91}, "sites": [["Y", "2a", 0, 0, 0], ["Y", "4i", 0.3388, 0, 0.3321], ["Cu", "4i", 0.3892, 0, 0.7157], ["Ge", "4i", 0.0626, 0, 0.3859], ["Ge", "4i", 0.2872, 0, 0.9402]], "relaxed_in": "r²SCAN", "starting_structure": "a calculated one from the Alexandria database"}, "values": {"unscreened_plasma_energy_of_free_electrons_eV": 3.28, "least_unscreened_plasma_energy_over_polarisations_eV": 2.31, "polarisation_of_plasmon_and_onset": "in the direction in which the crystal conducts best", "lowest_plasmon_eV": 15.05, "interband_onset_eV": null, "reflectance_percent": {"450 nm": 43, "550 nm": 48, "633 nm": 51, "650 nm": 50}, "permittivity_at_633_nm": {"ε1": 2.8, "ε2": 19}, "dip_in_reflectance": {"wavelength_nm": 400, "reflectance_percent": 42}, "interband_ε2": {"0.5 eV": 31, "0.75 eV": 21, "1 eV": 25, "1.25 eV": 23, "1.5 eV": 20, "2 eV": 19, "3 eV": 12, "5 eV": 9.1}, "colour_CIELAB": {"L*": 75, "a*": 0, "b*": 5, "C*": 5}, "sunlight_absorbed_by_an_opaque_piece_percent": 49, "daylight_through_a_10_nm_film_percent": 27, "width_of_hyperbolic_range_eV": 0.0, "absorption_of_a_small_sphere_in_water_um2_per_um3": {"400 to 700 nm": 16, "700 to 1350 nm": 5.5}, "mean_interband_ε2_from_800_to_2500_nm": 23}, "ground_state": {"method": "r²SCAN", "program": "dft", "energy_above_hull_meV_per_atom": 0, "magnetic_order": "none"}, "notes_on_the_results": {"notes": ["The free electrons' plasma energy is 3.28 eV (3.9 along b, 3.4 at 38° from c and 2.3 at 50° from a). The plasmon is given for light polarised in the direction in which the crystal conducts best. That polarisation's ε₁ first rises through zero at 0.86 eV, but with an ε₂ of 28 that is too damped to count as a plasmon. The lowest zero that is sharp, or has little loss, is the plasmon at 15.05 eV.", "For light polarised in the direction in which the crystal conducts best, the ε₂ of the transitions between bands is already over 1 at 0.3 eV, the lowest energy that is looked at, so no onset is given. A clear window, in which it stays under 1 just above the plasmon, is looked for only where the plasmon lies under 5 eV.", "At 633 nm, by axis, ε is −0.91 + 17i along b, 0.82 + 25i at 23° from c and 8.5 + 15i at 35° from a. Depending on the polarisation, the reflectance runs from 43 to 57%, a contrast of 13 points by the unrounded values.", "The absorption of a small sphere of it in water has no strong, clear peak between 0.5 and 5 eV, but rises to 55 μm² per μm³ by 5 eV. The sphere's plasmon needs ε₁ near −3.5 and a small ε₂.", "From 3.92 eV to 5.48 eV, ε₁ is negative for one polarisation and positive for another, and that is the widest of several such stretches. But to count as hyperbolic it has to be larger in size than ε₂ in both, and no such range is 0.05 eV wide. Within that stretch it comes nearest at 4.14 eV, where ε is −1.4 + 13i along b and 0.94 + 9.5i at 25° from a."]}, "run_times": {"this_property": ["r²SCAN single point with independent-particle optics (9 atoms, 384 k-points, 132 bands, k·p interpolation between the k-points): 47 s on 16 vCPUs (AMD EPYC)."]}}